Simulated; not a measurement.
{"formula": "SrCaAg6", "space_group": "Pmm2", "property": "relaxed structure and formation energy", "method": {"name": "r²SCAN", "program": "dft", "known_error": "On alloys and other crystals with few anions or none in our tests, it missed measured formation enthalpies by 0.05 eV per atom and volumes by 1.5% on average. Its competing phases and elements may have used any of our builds. Put on one zero, their energies agreed within 0.13 meV per atom in nine of ten, but about one magnetic run in fifty ended in another state."}, "notes": ["A learned potential took the relaxation's first steps, and DFT finished it. No distortion of lower symmetry was looked for, except any that an order of spins or orbitals brings, so the crystal may be unstable against one.", "The hull is built from a list of measured and predicted phases of these elements, in the same method. Most of those were relaxed by a learned potential and then loosely by DFT, which in a few left the potential's cell as it was.", "In our tests the cohesive energies of 22 transition metals missed by 0.4 eV per atom on average, and a compound carries its elements' errors in proportion.", "The states at the Fermi level are averaged over about 0.1 eV.", "A label such as Ag1 counts that element's sites, in the structure's order.", "The formation energy is relative to fcc Sr (ferromagnetic in r²SCAN, unlike the real metal; the moments lower that metal by about 8 meV per Sr atom), fcc Ca and fcc Ag.", "Our list of phases has no other structure of this formula, so none was compared."], "values": {"formation_energy_eV_per_atom": -0.174, "energy_above_hull_meV_per_atom": 62, "cohesive_energy_eV_per_atom": 2.81, "band_gap_eV": 0.0, "states_at_fermi_level_per_eV_per_atom": 0.36, "unenhanced_sommerfeld_coefficient_mJ_per_K2_per_mol_of_atoms": 0.85, "density_g_per_cm3": 7.07, "volume_Å3_per_atom": 22.74, "magnetic_order": "none", "dimensions_of_bonding": 3, "is_polar": true, "nearest_neighbours_Å": {"Ag–Ag": 2.77, "Ca–Ag": 3.22, "Sr–Ag": 3.28}, "neighbours": {"Sr": "12 Ag at 3.28 to 3.41 Å [distorted anticuboctahedron]", "Ca": "12 Ag at 3.22 to 3.39 Å [distorted anticuboctahedron]", "Ag1": "6 Ag (4 at 2.84 and 2 at 2.91 Å), 2 Ca at 3.23 Å and 2 Sr at 3.34 Å", "Ag2": "6 Ag (2 at 2.79 and 4 at 2.87 Å), 2 Ca at 3.39 Å and 2 Sr at 3.41 Å", "Ag3": "7 Ag at 2.87 to 3.46 Å, 2 Ca at 3.22 Å and 2 Sr at 3.28 and 3.33 Å", "Ag4": "6 Ag at 2.77 to 2.88 Å, 2 Ca at 3.23 and 3.24 Å and 2 Sr at 3.32 Å"}, "lowest_mixture_of_other_formulas": [{"formula": "Ca2Ag7", "space_group": "Cmcm", "share_of_atoms": 0.562, "formation_energy_eV_per_atom": -0.218, "structure_is_from": "the Materials Project"}, {"formula": "SrAg2", "space_group": "Imma", "share_of_atoms": 0.312, "formation_energy_eV_per_atom": -0.287, "structure_is_from": "the Materials Project"}, {"formula": "SrAg5", "space_group": "P6/mmm", "share_of_atoms": 0.125, "formation_energy_eV_per_atom": -0.181, "structure_is_from": "the Materials Project"}], "energy_above_that_mixture_meV_per_atom": 62}, "structure": {"cell": {"a": 4.746, "b": 6.56, "c": 5.844}, "sites": [["Sr", "1a", 0, 0, 0], ["Ca", "1d", 0.5, 0.5, 0.2702], ["Ag", "1b", 0, 0.5, 0.8946], ["Ag", "1c", 0.5, 0, 0.4186], ["Ag", "2g", 0, 0.2361, 0.4953], ["Ag", "2h", 0.5, 0.2886, 0.7698]], "relaxed_in": "r²SCAN", "before_relaxation": {"source": "a calculated one from the Alexandria database", "space_group": "Pmm2", "cell": {"a": 4.851, "b": 6.539, "c": 5.813}, "sites": [["Sr", "1a", 0, 0, 0], ["Ca", "1d", 0.5, 0.5, 0.2809], ["Ag", "1b", 0, 0.5, 0.9138], ["Ag", "1c", 0.5, 0, 0.4157], ["Ag", "2g", 0, 0.2426, 0.4948], ["Ag", "2h", 0.5, 0.285, 0.7827]]}}, "notes_on_the_results": {"notes": ["No lower state came from starting with parallel spins."]}, "run_times": {"relaxation_and_ground_state": ["The learned potential PET-MAD, first guess at the structure, which DFT may not use (8 atoms): 11 s on 4 vCPUs (AMD EPYC).", "r²SCAN single point, 5 runs (8 atoms): from 21 s (48 k-points, spin-polarised) to 73 s (480 k-points) on 4 vCPUs (Intel Xeon), summing to 3.7 min.", "r²SCAN relaxation, 2 runs (8 atoms): 18 s (192 k-points, 6 steps) and 46 s (480 k-points, 4 steps) on 16 vCPUs (Intel Xeon).", "r²SCAN single point with band energies (8 atoms, 240 k-points, bands at 220 k-points): 60 s on 16 vCPUs (Intel Xeon).", "Together these used 49 vCPU-minutes."]}}